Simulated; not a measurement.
{"formula": "Ba2NdAlO5", "space_group": "P2_1", "property": "electronic permittivity and Born charges", "method": {"name": "HSE06 perturbation theory, with the ions held, on the structure from r²SCAN", "program": "our DFT code", "known_error": "In our tests of HSE06 on 19 crystals without moments, the electronic permittivity was typically 2% from the measured one, and at worst 35% too low, but no tested crystal had 4f in the core."}, "notes": ["The indices and the reflectance, at normal incidence, hold well below the gap and above the vibrations, and the polarisability is by Clausius and Mossotti's relation. A single permittivity is a mean over directions, and the single index and the reflectance follow from the mean electronic permittivity. The principal indices are listed lowest first, and the birefringence is their spread.", "Tensors have x along a and y in the plane of a and b, and a Born tensor is that of the atom at its site's listed position, with a row for each direction of the field. An element's sites are numbered in the structure's order.", "The structure's stability wasn't tested in HSE06.", "The remaining notes are on the crystal's structure and ground state.", "Nd is calculated as trivalent, with its 4f electrons held in the core, so their moment and levels are left out. Its PAW file is pslibrary's, regenerated with an added f projector that was set by agreement with VASP.", "The gap in r²SCAN is usually too narrow, but the 4f levels that are left out, above all Pr's and Tb's, can really lie inside a wide gap, and make the real one narrower still."], "caution": "Some of these results are doubtful; see the notes after them.", "values": {"electronic_permittivity": 3.53, "refractive_index": 1.88, "principal_refractive_indices": [1.856, 1.878, 1.904], "birefringence": 0.049, "reflectance_below_the_gap": 0.093, "electronic_polarisability_Å3_per_formula_unit": 16.5, "electronic_permittivity_tensor": [[3.56, 0, -0.09], [0, 3.53, 0], [-0.09, 0, 3.51]], "born_charges_e": [{"site": "Ba1", "mean": 2.64, "tensor": [[2.9, -0.16, -0.03], [-0.13, 2.59, 0.01], [-0.08, -0.04, 2.42]]}, {"site": "Ba2", "mean": 2.65, "tensor": [[2.54, 0.13, -0.24], [0.16, 2.53, -0.18], [-0.23, -0.2, 2.89]]}, {"site": "Nd", "mean": 3.97, "tensor": [[4.08, 0, -0.32], [-0.04, 4.17, -0.09], [-0.29, -0.06, 3.66]]}, {"site": "Al", "mean": 2.6, "tensor": [[2.5, 0.03, 0.1], [0.08, 2.49, -0.02], [-0.1, -0.02, 2.82]]}, {"site": "O1", "mean": -2.28, "tensor": [[-2.6, -0.02, -0.46], [-0.06, -1.87, -0.04], [-0.24, -0.04, -2.38]]}, {"site": "O2", "mean": -2.27, "tensor": [[-2.12, 0.02, 0.05], [0.02, -1.87, -0.08], [0.01, -0.04, -2.83]]}, {"site": "O3", "mean": -2.38, "tensor": [[-2.41, 0.32, 0.24], [0.38, -2.54, -0.17], [0.36, -0.15, -2.2]]}, {"site": "O4", "mean": -2.32, "tensor": [[-2.36, -0.56, 0.23], [-0.45, -2.57, 0.18], [0.26, 0.23, -2.05]]}, {"site": "O5", "mean": -2.6, "tensor": [[-2.53, -0.46, 0.43], [-0.56, -2.94, 0.46], [0.31, 0.29, -2.33]]}]}, "structure": {"cell": {"a": 7.371, "b": 6.145, "c": 7.567, "beta": 118.19}, "sites": [["Ba", "2a", 0.1379, 0, 0.3967], ["Ba", "2a", 0.2984, 0.5027, 0.1448], ["Nd", "2a", 0.4048, 0.4981, 0.6703], ["Al", "2a", 0.17, 0.9837, 0.8349], ["O", "2a", 0.0904, 0.5221, 0.3501], ["O", "2a", 0.2193, 0.016, 0.0862], ["O", "2a", 0.2305, 0.7143, 0.7981], ["O", "2a", 0.3156, 0.1716, 0.7759], ["O", "2a", 0.4988, 0.7655, 0.5144]], "relaxed_in": "r²SCAN", "starting_structure": "a calculated one from the Materials Project"}, "ground_state": {"method": "r²SCAN", "program": "our DFT code", "energy_above_hull_meV_per_atom": 14, "magnetic_order_without_4f_moments": "none"}, "notes_on_the_results": {"notes": ["The field's k-mesh was a little too coarse. So HSE06's response is corrected by two thirds of the change that r²SCAN shows from that mesh to a converged one, since HSE06's electronic permittivity changed by about that share in our tests. Uncorrected, the mean electronic permittivity is 3.48."]}, "run_times": {"this_property": ["Our DFT code, HSE06 single point (18 atoms, 8 k-points): 53 s on 16 vCPUs (AMD EPYC).", "Our DFT code, HSE06 DFPT permittivity and Born charges with their ground state (18 atoms, 8 k-points): 5.9 min on 16 vCPUs (AMD EPYC).", "Our DFT code, r²SCAN DFPT permittivity and Born charges with their ground state, 2 runs (18 atoms): 1.9 min (8 k-points) and 8.5 min (36 k-points, 96-point k-mesh for the field's response in a reduced basis) on 4 vCPUs.", "Together these used 2.5 vCPU-hours."]}}